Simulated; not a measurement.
{"formula": "ZnC4N6", "space_group": "Pnma", "property": "relaxed structure and formation energy", "method": {"name": "r²SCAN+rVV10", "program": "dft", "known_error": "On layered crystals in our tests, it missed measured formation enthalpies by 0.08 eV per atom and volumes by 1.9% on average."}, "notes": ["The hull is built from a list of measured and predicted phases of these elements, in the same method. Most of those were relaxed by a learned potential and then loosely by DFT, which in a few left the potential's cell as it was.", "A label such as C1 counts that element's sites, in the structure's order.", "The formation energy is relative to hcp Zn, graphite and N₂ molecules.", "Our list of phases has no other structure of this formula, so none was compared.", "The gap in r²SCAN+rVV10 is typically 20 to 30% too narrow, by our tests."], "structure": {"cell": {"a": 7.659, "b": 7.6, "c": 11.332}, "sites": [["Zn", "4c", 0.2163, 0.25, 0.1558], ["C", "4c", 0.0643, 0.25, 0.478], ["C", "4c", 0.3627, 0.25, 0.4724], ["C", "8d", 0.2258, 0.1007, 0.7755], ["N", "4c", 0.0042, 0.25, 0.0649], ["N", "4c", 0.1612, 0.25, 0.8039], ["N", "4c", 0.2155, 0.25, 0.5259], ["N", "4c", 0.4188, 0.25, 0.0525], ["N", "8d", 0.2261, 0.0425, 0.2569]], "relaxed_in": "r²SCAN+rVV10", "before_relaxation": {"source": "a measured one from the Crystallography Open Database", "space_group": "Pnma", "cell": {"a": 7.606, "b": 7.584, "c": 11.842}, "sites": [["Zn", "4c", 0.2212, 0.25, 0.1527], ["C", "4c", 0.0711, 0.25, 0.4785], ["C", "4c", 0.3681, 0.25, 0.4745], ["C", "8d", 0.2275, 0.1005, 0.7728], ["N", "4c", 0.0062, 0.25, 0.0652], ["N", "4c", 0.1662, 0.25, 0.8086], ["N", "4c", 0.2217, 0.25, 0.5295], ["N", "4c", 0.4296, 0.25, 0.0565], ["N", "8d", 0.2311, 0.04, 0.2492]]}}, "values": {"formation_energy_eV_per_atom": 0.216, "energy_above_hull_meV_per_atom": 293, "cohesive_energy_eV_per_atom": 5.36, "band_gap_eV": 5.13, "gap_is_direct": false, "least_direct_gap_eV": 5.16, "density_g_per_cm3": 1.99, "volume_Å3_per_atom": 14.99, "magnetic_order": "none", "dimensions_of_bonding": 2, "is_polar": false, "nearest_neighbours_Å": {"C–N": 1.16, "Zn–N": 1.92}, "neighbours": {"Zn": "4 N (1 at 1.92, 1 at 1.94 and 2 at 1.95 Å) [ZnN₄ tetrahedron]", "C1, C2 and C3": "2 N at 1.16 to 1.28 Å (172 to 174° apart)", "N1, N4 and N5": "1 C at 1.16 to 1.17 Å and 1 Zn at 1.92 to 1.95 Å (C–N–Zn 151 to 169°)", "N2 and N3": "2 C at 1.28 Å (125 to 127° apart)"}, "lowest_mixture_of_other_formulas": [{"formula": "N2", "space_group": "P4_2/mnm", "share_of_atoms": 0.364, "formation_energy_eV_per_atom": -0.047, "structure_is_from": "the Materials Project"}, {"formula": "ZnCN2", "space_group": "I-42d", "share_of_atoms": 0.364, "formation_energy_eV_per_atom": -0.166, "structure_is_from": "the Materials Project"}, {"formula": "C", "share_of_atoms": 0.273}], "energy_above_that_mixture_meV_per_atom": 293}, "measured": ["The calculation began from the structure of COD 7115194 (doi:10.1039/a808777f).", "Measured: volume 15.53 Å³/atom (123 K, diffraction)."], "notes_on_the_results": {"notes": ["DFT reaches this structure both by itself and after a learned potential has taken the relaxation's first steps. No distortion of lower symmetry was looked for, except any that an order of spins or orbitals brings, so the crystal may be unstable against one.", "The strongest bonds, judged by their lengths, form layers, and the shortest contact between those is C–N at 3.05 Å.", "The relaxed crystal is itself among the listed phases, one from the Materials Project, and the Materials Project or the COD lists a sample in its space group.", "No moments survive from a start with parallel spins.", "The band gap is indirect, from the zone-boundary point k = (0, 0.5, 0.5) to a point near k = (0.45, 0.03, 0.06). The least direct gap lies at the zone-boundary point k = (0.5, 0, 0). Here k is in the reciprocal axes of the conventional cell."]}, "run_times": {"relaxation_and_ground_state": ["The learned potential PET-MAD, first guess at the structure, which DFT may not use (44 atoms): 25 s on 4 vCPUs (AMD EPYC).", "r²SCAN+rVV10 single point, 2 runs (44 atoms, 18 k-points, spin-polarised): 38 to 46 s each on 16 vCPUs (Intel Xeon).", "r²SCAN+rVV10 relaxation, 4 runs (44 atoms): from 21 s (18 k-points, 2 steps) to 3.5 min (18 k-points, 19 steps) on 16 vCPUs (Intel Xeon), summing to 5.6 min.", "r²SCAN+rVV10 single point with band energies, 3 runs (44 atoms, 18 k-points): from 24 s (bands at 35 k-points) to 73 s (bands at 56 k-points) on 16 vCPUs (Intel Xeon), summing to 2.1 min.", "Together these used 2.5 vCPU-hours."]}}